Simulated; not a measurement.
{"formula": "Y5AgSe8", "space_group": "F-43m", "property": "Bader charges", "method": {"name": "r²SCAN+rVV10, with Bader's analysis of the density", "program": "our DFT code", "known_error": "In our tests on over 100 crystals, our DFT code's and VASP's mean charges of an element differed by 0.01 e in the median, and by about 0.3 e at most, in perchlorates, where our DFT code's match a calculation with all the electrons."}, "notes": ["Sites are numbered by element in the order of the structure's list, and are given only where an element's atoms differ by 0.05 e or more.", "A Bader charge is not an oxidation state: in a salt it's usually smaller, and in an alloy it also counts how the atoms share the space.", "Our own script averages the atoms' charges, and gives any maximum of the density on a bond between two like atoms of a non-metal or metalloid to those atoms.", "The remaining notes are on the crystal's structure and ground state.", "r²SCAN+rVV10 puts Cu's and Ag's filled d levels too high, so such a compound's gap is typically 0.6 to 1.1 eV too narrow, and can close."], "values": {"mean_charges_e": {"Ag": 0.39, "Y": 1.97, "Se": -1.28}, "charges_of_unlike_sites_e": {"Se1": -1.34, "Se2": -1.22}, "mean_basin_volumes_Å3": {"Ag": 25.0, "Y": 15.9, "Se": 37.7}}, "structure": {"cell": {"a": 11.756}, "sites": [["Ag", "4a", 0, 0, 0], ["Y", "4c", 0.25, 0.25, 0.25], ["Y", "16e", 0.6296, 0.6296, 0.6296], ["Se", "16e", 0.3836, 0.3836, 0.3836], ["Se", "16e", 0.8691, 0.8691, 0.8691]], "relaxed_in": "r²SCAN+rVV10", "starting_structure": "a calculated one from the Alexandria database"}, "ground_state": {"method": "r²SCAN+rVV10", "program": "our DFT code", "energy_above_hull_meV_per_atom": 64, "magnetic_order": "none"}, "notes_on_the_results": {"notes": ["The remaining notes are on the crystal's structure and ground state.", "Another structure of this formula, one built by analogy in space group I-4, lies 25 meV per atom below the crystal."]}, "run_times": {"this_property": ["Our DFT code, r²SCAN+rVV10 single point with Bader charges (14 atoms, 5×5×5 k-mesh): 39 s on 4 vCPUs (AMD EPYC)."]}}